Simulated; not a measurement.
{"formula": "BiMoO4F", "space_group": "C2/m", "property": "elastic stiffness", "method": {"name": "r²SCAN, from the stresses under strains of about 1% with the atoms relaxed, at 0 K", "program": "dft", "known_error": "In our tests of r²SCAN on semiconductors and insulators without moments, the bulk modulus was typically 6% from the measured one (167 crystals), and the shear modulus 4%, mostly too high (57)."}, "notes": ["The constants are the independent ones, in Voigt's notation, with x along a and y in the plane of a and b.", "The first three moduli are a polycrystal's, as Hill's means of Reuss's and Voigt's bounds, and they give the sound speeds and the Debye temperature. The hydrostatic bulk modulus is a single crystal's, in the limit of zero pressure. The minimum conductivity is Cahill's estimate of what vibrations alone would carry in the same solid fully disordered, at high temperature, and isn't the crystal's.", "An elastically stable crystal can still have unstable vibrations.", "The values leave out spin–orbit coupling.", "The remaining notes are on the crystal's structure and ground state.", "With spin–orbit coupling a gap in r²SCAN is usually too narrow, so it needn't be nearer the real one than the gap without."], "caution": "Some of these results are doubtful; see the notes after them.", "values": {"bulk_modulus_GPa": 45.5, "shear_modulus_GPa": 12.3, "young_modulus_GPa": 33.9, "poisson_ratio": 0.38, "elastically_stable": true, "elastic_constants_GPa": {"C11": 58.6, "C12": 21.4, "C13": 38.4, "C22": 151, "C23": 17.5, "C33": 83.0, "C44": 9.6, "C55": 28.6, "C66": 0.6, "C15": 16.2, "C25": -0.7, "C35": 9.5, "C46": 0.7}, "density_g_per_cm3": 5.21, "hydrostatic_bulk_modulus_GPa": 41.3, "bulk_modulus_bounds_GPa": [41.3, 49.7], "shear_modulus_bounds_GPa": [2.6, 22.1], "universal_anisotropy_index": 38, "bulk_over_shear_modulus": 3.69, "young_moduli_along_x_y_z_GPa": [34.3, 141, 57.7], "linear_compressibilities_along_x_y_z_per_TPa": [14.8, 3.83, 5.53], "longitudinal_sound_speed_km_per_s": 3.45, "transverse_sound_speed_km_per_s": 1.54, "mean_sound_speed_km_per_s": 1.74, "debye_temperature_K": 198, "minimum_lattice_thermal_conductivity_W_per_m_K": 0.54}, "structure": {"cell": {"a": 9.781, "b": 7.446, "c": 7.134, "beta": 107.71}, "sites": [["Bi", "4i", 0.2009, 0, 0.1305], ["Mo", "4i", 0.3493, 0, 0.7112], ["O", "4i", 0.2487, 0, 0.4589], ["O", "4i", 0.4684, 0, 0.2613], ["O", "8j", 0.1935, 0.3111, 0.1646], ["F", "4i", 0.011, 0, 0.8264]], "relaxed_in": "r²SCAN", "starting_structure": "a calculated one from the Alexandria database"}, "ground_state": {"method": "r²SCAN", "program": "dft", "energy_above_hull_meV_per_atom": 14, "magnetic_order": "none"}, "notes_on_the_results": {"notes": ["The crystal is so anisotropic that its polycrystal's shear modulus, and what follows from that, is only a rough guide. The stiffness against a strain in the proportions ε₄ = −0.1, ε₆ = 1 is so near zero that a small error could make the crystal unstable.", "With so soft a strain, the shear modulus, and all that follows from that, is rough.", "The remaining notes are on the crystal's structure and ground state.", "The crystal lies 14 meV per atom above another structure of this formula, one built by analogy with a form of YMoO₄F, in space group P2_1/c.", "Without spin–orbit coupling, a wide gap in r²SCAN of an oxide of Bi is typically within about 10% of the measured edge of absorption."]}, "run_times": {"this_property": ["r²SCAN relaxation in a fixed cell for the elastic constants, 9 runs (14 atoms, 84 k-points): from 14 s (4 steps) to 38 s (7 steps) on 16 vCPUs (AMD EPYC), summing to 3.6 min."]}}